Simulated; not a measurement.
{"formula": "PtSe", "space_group": "P4_2/mmc", "property": "pair of antisites", "of": {"defect": "Pt and Se on each other's sites", "charge": 0}, "method": {"name": "r²SCAN supercell, relaxed in a fixed cell", "program": "dft", "known_error": "It wasn't checked against measurement; in our tests larger cells changed it by up to 0.52 eV, and may change it by more where the two atoms aren't neighbours or leave their sites."}, "notes": ["Two nearby atoms of unlike elements, from among Pt and Se, were exchanged in a supercell of 64 atoms that repeats every 12.2 Å, and all atoms were relaxed in the fixed cell.", "Only the neutral defect was calculated, though in a crystal with a gap a charged one may cost less.", "The values leave out spin–orbit coupling.", "The remaining notes are on the crystal's structure and ground state.", "The ground state's two gaps alone don't show whether spin–orbit coupling has inverted the bands."], "caution": "Some of these results are doubtful; see the notes after them.", "structure": {"cell": {"a": 3.669, "c": 6.432}, "sites": [["Pt", "2c", 0, 0.5, 0], ["Se", "2e", 0, 0, 0.25]], "relaxed_in": "r²SCAN", "starting_structure": "a calculated one, made by putting other elements into a structure from the Materials Project or the Crystallography Open Database and relaxing it with the learned potential PET-OMat"}, "values": {"energy_to_exchange_two_nearby_atoms_eV": 2.88}, "ground_state": {"method": "r²SCAN", "program": "dft", "energy_above_hull_meV_per_atom": 17, "magnetic_order": "none"}, "notes_on_the_results": {"notes": ["The pair is Pt–Se (2.44 Å), whose exchange takes 2.88 eV.", "The mean distance to the atoms that were nearest to each site goes from 2.44 to 2.56 Å with Se on Pt's site (1 Pt and 3 Se, which end at 2.34 to 2.71 Å) and from 2.44 to 2.45 Å with Pt on Se's site (1 Se and 3 Pt, which end at 2.34 to 2.52 Å).", "The crystal's gap in r²SCAN is 0.20 eV, and the swap leaves no level deep in it, and no free electrons or holes.", "A learned potential (PET-OMat) gave DFT its first guess, and found no other low minimum by pushing the atoms around this pair, leaving aside any in which it goes back. The relaxation kept any symmetry that the pair has, which may be all that stops its atoms from going back.", "The remaining notes are on the crystal's structure and ground state.", "In r²SCAN, a gap as narrow as this crystal's is often half the real one, or less."]}, "run_times": {"this_property": ["The learned potential PET-OMat, relaxations of a supercell with an antisite pair (64 atoms, 1 defect position): 33 s on 16 vCPUs (AMD EPYC).", "r²SCAN relaxation in a fixed cell, 2 runs (64 atoms, 2×2×2 k-mesh): 38 s (4 steps) and 77 s (5 steps) on 16 vCPUs (AMD EPYC).", "r²SCAN single point, 3 runs (64 atoms): from 52 s (2×2×2 k-mesh, spin-polarised) to 78 s (3×3×3 k-mesh) on 16 vCPUs (AMD EPYC), summing to 3.2 min.", "r²SCAN single point (4 atoms, 432 k-points): 6 s on 4 vCPUs (AMD EPYC).", "Together these used 91 vCPU-minutes.", "Its runs, timed or not, include those on the perfect crystal."]}}